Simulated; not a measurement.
{"formula": "Pa2NpO6", "space_group": "P-3m1", "property": "optical response and colour of a metal", "method": {"name": "r²SCAN+U (U = 1 eV on Np)", "program": "dft", "known_error": "In our tests on 21 metals, its reflectance near 633 nm missed the measured one by 4 percentage points in the median, but by 19 to 28 in copper, TiN and AuAl₂, and in an earlier test by 38 in VN."}, "notes": ["The spectrum is that of independent particles, without local fields or spin–orbit coupling. The free electrons' damping isn't calculated, but taken as 0.1 eV. The transitions between bands are smeared by 0.1 eV, and their lifetimes, which would smooth peaks and dips, are left out.", "A reflectance is a flat surface's at normal incidence, and the colour is that of its mirror reflection in daylight. They and ε are means over polarisations. The film is free-standing and has that mean ε, and the sunlight is AM1.5G. The sphere is far smaller than the wavelength, and a value for a range is a mean over photon energy. The dip is the lowest clear local minimum from 390 to 750 nm, and its place is only rough.", "The lowest plasmon is taken as the first energy at which ε₁ rises through zero with an ε₂ under 2, or under 5 if that zero is sharp. The strongest peak of energy loss can lie far higher. Over 8 eV ε₁ often grazes zero, so the plasmon can be many eV wide, and another zero could have counted. Its energy hasn't been tested against measurement.", "The remaining notes are on the crystal's structure and ground state.", "Few compounds of Pa have been made, so a missing competing phase is likelier than usual.", "A partly filled 5f shell has several states in r²SCAN, and a calculation can end in one that is up to 0.1 eV per atom above the lowest, with another gap and another ranking of the magnetic orders.", "The ground state's moments on protactinium and neptunium are the spins alone, without the orbital moments that spin–orbit coupling brings. The real moments on protactinium and neptunium, and their order, may be quite different, or they may vanish.", "r²SCAN+U can choose the wrong magnetic order, or give one to a crystal that really has none."], "caution": "The crystal's structure or ground state is in some doubt; see the notes after the results.", "values": {"unscreened_plasma_energy_of_free_electrons_eV": 1.24, "polarisation_of_plasmon_and_onset": "across c", "lowest_plasmon_eV": 12.55, "interband_onset_eV": null, "reflectance_percent": {"450 nm": 13, "550 nm": 11, "633 nm": 13, "650 nm": 13}, "permittivity_at_633_nm": {"ε1": 3.6, "ε2": 1.8}, "dip_in_reflectance": {"wavelength_nm": 520, "reflectance_percent": 11}, "interband_ε2": {"0.5 eV": 5.0, "0.75 eV": 4.5, "1 eV": 5.7, "1.25 eV": 3.3, "1.5 eV": 2.5, "2 eV": 1.8, "3 eV": 0.52, "5 eV": 4.4}, "colour_CIELAB": {"L*": 40, "a*": 4, "b*": -4, "C*": 6}, "sunlight_absorbed_by_an_opaque_piece_percent": 83, "daylight_through_a_10_nm_film_percent": 86, "width_of_hyperbolic_range_eV": null, "absorption_of_a_small_sphere_in_water_um2_per_um3": {"400 to 700 nm": 4.4, "700 to 1350 nm": 8.4}, "mean_interband_ε2_from_800_to_2500_nm": 4.2}, "structure": {"cell": {"a": 3.9, "c": 9.43}, "sites": [["Pa", "2d", "1/3", "2/3", 0.3328], ["Np", "1a", 0, 0, 0], ["O", "2c", 0, 0, 0.2667], ["O", "2d", "1/3", "2/3", 0.1004], ["O", "2d", "1/3", "2/3", 0.5811]], "relaxed_in": "r²SCAN+U (U = 1 eV on Np)", "starting_structure": "a calculated one from the Alexandria database"}, "ground_state": {"method": "r²SCAN+U", "program": "dft", "energy_above_hull_meV_per_atom": 0, "magnetic_order": "ferromagnetic"}, "notes_on_the_results": {"notes": ["The free electrons' plasma energy is 1.24 eV (1.5 across c and 0.3 along c). The plasmon is given for light polarised across c, where the crystal conducts best. That polarisation's ε₁ first rises through zero at 0.56 eV, but with an ε₂ of 6.4 that is too damped to count as a plasmon. The lowest zero that is sharp, or has little loss, is the plasmon at 12.55 eV.", "Up to 8 eV, the mean ε₂ of the transitions between bands has local peaks of 5.8 at 1.0 eV and 5.3 at 5.3 eV. For light polarised across c, the ε₂ of the transitions between bands is already over 1 at 0.3 eV, the lowest energy that is looked at, so no onset is given. But it falls under 1 higher up. Counting only energies below 5 eV, it stays there longest from 2.14 eV, and that stretch ends at 4.44 eV. A clear window, in which it stays under 1 just above the plasmon, is looked for only where the plasmon lies under 5 eV.", "At 633 nm, depending on the polarisation, the reflectance runs from 10 to 16%, a contrast of 6 points.", "Between 0.5 and 5 eV, a small sphere of it in water absorbs with its most prominent peak at 1.16 eV, where its cross-section for each volume is 11 μm² per μm³ and ε is −0.46 + 3.2i for the polarisation that absorbs most. By 5 eV that cross-section has risen further, to 16. The sphere's plasmon needs ε₁ near −3.5 and a small ε₂.", "From 0.3 eV, the lowest energy that is looked at, to 0.41 eV the crystal is hyperbolic: ε₁ is negative for one polarisation and positive for another, and in both larger in size than ε₂. The loss matters least at 0.37 eV, where ε is −7.2 + 9.0i across c and 8.1 + 5.9i along c. Its upper end is set by the negative ε₁, and just beyond it ε is −9.8 + 9.8i across c.", "These are the figures of the magnetic order that is given, and can change much with that order. The plasma energy and colour can be far off if the moments are false. Correlation, which makes the electrons of a narrow f band heavier, is left out, so the real plasma energies are probably lower. Its magnetic order, with its orbitals, has less symmetry than the structure, and so adds to any difference between polarisations. Domains, or warmth, would average that part out. r²SCAN+U misplaces the f levels of Pa and Np, so the transitions from or to them are unreliable.", "The order of its spins splits polarisations that the structure makes alike, so its contrast between polarisations and any hyperbolic range may owe something to that order, and aren't given as values.", "The remaining notes are on the crystal's structure and ground state.", "A distortion to a lower symmetry strains the crystal by up to 0.5%, which is averaged out in the structure that is given.", "r²SCAN puts the filled 5f levels of protactinium too high and the empty ones too low, which can close a gap, and then makes its magnetic order unreliable. Such salts are usually insulators, so the real crystal may well have a gap.", "Spin–orbit coupling takes the ground state's density of states at the Fermi level from 0.31 to 0.45 per eV per atom."]}, "run_times": {"this_property": ["r²SCAN+U single point with independent-particle optics (9 atoms, 720 k-points, 75 empty bands, k·p interpolation between the k-points, spin-polarised): 83 min on 16 vCPUs (Intel Xeon)."]}}